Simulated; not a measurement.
{"formula": "TaVPd4", "space_group": "Pmmm", "property": "electric field gradients and quadrupole couplings", "method": {"name": "r²SCAN", "program": "our DFT code", "known_error": "In our tests on 74 crystals, none a known magnet or with a U, 83 quadrupole couplings lay typically 10% from the measured ones, but small ones can be far off, and in four salts with nearly degenerate d orbitals Fe's Mössbauer splittings were mostly 1.6 to 3 times too large."}, "notes": ["The gradients are for atoms at rest. Vzz is the tensor's principal value of largest size. A coupling is the size of eQVzz/h, for the isotope's tabulated quadrupole moment Q (Stone, IAEA, INDC(NDS)-0833, 2021). A site's number counts its element's sites in the structure's order.", "Spin–orbit coupling is left out, which can move the gradients at and beside Ta. In our tests it moved some heavy elements' by next to nothing, and Bi's in Bi₂Se₃ by over half.", "The gradients are those of the magnetic state, whose order, uneven filling of the orbitals or slight distortion can give a site a gradient or an asymmetry that the structure's symmetry forbids. Where it makes a site's atoms differ, the largest is given. An NQR line leaves out the hyperfine field of that order, which would split it.", "The remaining notes are on the crystal's structure and ground state.", "r²SCAN can give a metal moments that are too large, or that the real one lacks, and can choose the wrong order."], "caution": "Some of these results are doubtful; see the notes after them.", "structure": {"cell": {"a": 2.813, "b": 3.843, "c": 8.344}, "sites": [["Ta", "1a", 0, 0, 0], ["V", "1h", 0.5, 0.5, 0.5], ["Pd", "2q", 0, 0, 0.3381], ["Pd", "2t", 0.5, 0.5, 0.168]], "relaxed_in": "r²SCAN", "starting_structure": "a calculated one from the Open Quantum Materials Database"}, "values": {"sites": {"Ta": {"Vzz_1e21_V_per_m2": -6.97, "asymmetry": 0.25, "isotope": "181Ta", "quadrupole_coupling_size_MHz": 534, "highest_NQR_line_MHz": 114}, "V": {"Vzz_1e21_V_per_m2": 2.2, "asymmetry": 0.73, "Vzz_axis": "along c (towards a neighbouring Pd)", "isotope": "51V", "quadrupole_coupling_size_MHz": 2.76, "highest_NQR_line_MHz": 0.558}, "Pd1": {"Vzz_1e21_V_per_m2": 3.8, "asymmetry": 0.49, "isotope": "105Pd", "quadrupole_coupling_size_MHz": 60.7, "highest_NQR_line_MHz": 17.5}, "Pd2": {"Vzz_1e21_V_per_m2": 4.96, "asymmetry": 0.43, "isotope": "105Pd", "quadrupole_coupling_size_MHz": 79.1, "highest_NQR_line_MHz": 23.0}}}, "ground_state": {"method": "r²SCAN", "program": "our DFT code", "energy_above_hull_meV_per_atom": 29, "magnetic_order": "antiferromagnetic"}, "notes_on_the_results": {"notes": ["By Löwdin's projections, V's d orbitals hold 3.76 electrons, and dxy + dx²−y² − (dxz + dyz)/2 − dz² is +0.20, with z along the axis of Vzz. These counts move charge from anions to cations, so they compare only between sites with like neighbours, and to about 0.03 electron. A positive imbalance makes Vzz more positive, but uneven p orbitals, which aren't counted, often outweigh it.", "The gradient at Pd1 and Pd2 is what is left of large parts that cancel. In our repeats of gradients over 0.3 × 10²¹ V/m² that passed our other checks, our DFT code's and VASP's sizes differed by over a quarter at 3 of 36 sites of Pd and 12 of 55 of Pt.", "At Ta, Pd1 and Pd2, a coarser mesh of k-points may change the gradient by up to a quarter, or by 0.04 × 10²¹ V/m² where it is small."]}, "run_times": {"this_property": ["Our DFT code, r²SCAN single point with electric field gradients, 2 runs (12 atoms, spin-polarised): 17 s (486 k-points) and 83 s (1,080 k-points) on 16 vCPUs.", "Our DFT code, r²SCAN single point (12 atoms, 486 k-points, spin-polarised): 60 s on 16 vCPUs (Intel Xeon).", "Together these used 43 vCPU-minutes."]}}